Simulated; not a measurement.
{"material": "amorphous Zn₀.₆Al₀.₄O₁.₂ on Si₃Ge", "family": "amorphous insulators on silicon, germanium and other cubic channels", "design": {"channel": "Si3Ge", "host": "Zn", "guest": "Al", "share": 0.4, "nitrogen": 0}, "what": "one periodic stack of amorphous Zn₀.₆Al₀.₄O₁.₂ and Si₃Ge(001), with two interfaces", "formula": "Al28Zn42Ge24O100Si64", "method": "A stack is periodic, with two abrupt interfaces on Si₃Ge(001), and has no native oxide, interlayer, hydrogen or fixed charge. The insulator has just enough extra anions to take the electrons of the faces' cut bonds. The channel is an unstrained, ordered cell of eight atoms, and not a random alloy. The insulator was melted and quenched between the faces by the learned potential PET-MAD, with every mass set to 25 u, under restraints that keep the channel whole, its back bonds free of anions, the anions apart and the film unpolarised. Then r²SCAN relaxed it for up to about eight steps at one k-point, with the channel's inner planes held, and lined up the two sides by the potentials at their atoms. The insulator's edges are medians over 6 cells of the glass alone, which PET-MAD quenched and r²SCAN relaxed. They are from PBE0 with 1/ε∞ of exact exchange, in one snapshot of PET-MAD's zero-point and 300 K vibrations. The channel's edges are HSE06's at r²SCAN's lattice, with the valence edge raised as spin–orbit coupling raises r²SCAN's. The code is our DFT code, but for the channel's lattice and spin–orbit shift and the glass's ε∞, which are VASP's.", "check_against_measurements": {"summary": "This method failed its check, against internal photoemission from one group on 12 channels and photoemission from seven groups on silicon. Between channels, a change in the insulator's conduction edge over the channel's valence edge was 0.68 eV off (root mean square), where 0.5 was allowed and predicting no change gives 0.70. A change of insulator was 0.69 eV off for electrons, against 0.64, and 0.87 for holes, against 0.92. Without silica, both were about twice as far off as predicting no change. Against internal photoemission, the conduction edges of insulators other than silica lay 0.5 eV too low on silicon, on average, and 0.5 eV too high on germanium. Barriers for holes were 0.7 eV too high on average, and Al₂O₃'s and HfO₂'s on silicon 0.9 to 2.3 eV too high. Nine of the alloy channels weren't compared, SiGe among them. The channel's gap, which the barrier for electrons subtracts, is unchecked, as are the density, the permittivity and the bonds.", "properties": {}}, "caveats": ["The potential feels no long-range field, and it sets where the ions near the interface end up, and so the interface's dipole. Melting eight pairs again in r²SCAN moved their mean barriers by up to 0.7 eV, and the standard errors leave that out.", "A stack has a gap if r²SCAN gives it over 0.3 eV at its one k-point. The others are averaged in, and the mean is unsound if they are the majority.", "By our own rule, a cell is partly crystallised if its cations' strongest Bragg peak is over half a perfect crystal's. Glassy ones have 0.15 to 0.4 of it, and some lie between.", "The hybrid's gaps of these glasses can miss those of real films by about 2 eV either way. Silica's is 9.9 eV against a measured 8.9 (Afanas'ev and Stesmans, 2000)."], "this_stack": {"electron_barrier_ev": -0.392, "hole_barrier_ev": 4.213, "r2scan_gap_at_one_k_point_ev": 0.157}, "mean_of_all_stacks": {"electron_barrier_ev": -0.019, "hole_barrier_ev": 3.842, "percent_with_a_gap": 50.0}, "partly_crystallised": false, "strongest_bragg_peak_of_the_cations": 0.161, "mean_atom_of_the_channel_faces": {"bonds_to_insulator_anions": 2.062, "bonds_to_insulator_cations": 0.062, "bonds_along_the_face": 0.0, "share_with_under_four_bonds": 0.0}, "largest_force_left_ev_angstrom": 0.184, "quench_ps": 15.6, "structure_from_learned_potential": {"lattice_angstrom": [[10.99, 0.0, 0.0], [0.0, 10.99, 0.0], [0.0, 0.0, 33.929]], "sites_fractional": [["Si", 0.9579, 0.9786, 0.4068], ["Si", 0.2656, 0.242, 0.4102], ["Si", 0.0224, 0.515, 0.4054], ["Si", 0.2287, 0.7226, 0.4159], ["Si", 0.5337, 0.019, 0.408], ["Si", 0.7246, 0.2356, 0.4011], ["Si", 0.5179, 0.5359, 0.4029], ["Si", 0.7612, 0.75, 0.4035], ["Ge", 0.128, 0.3607, 0.3689], ["Si", 0.3819, 0.1196, 0.3675], ["Ge", 0.1244, 0.8741, 0.3729], ["Si", 0.3652, 0.6326, 0.3669], ["Ge", 0.6121, 0.3774, 0.3645], ["Si", 0.8724, 0.1277, 0.3641], ["Ge", 0.6269, 0.8736, 0.3653], ["Si", 0.8818, 0.622, 0.364], ["Si", 0.9995, 0.25, 0.3248], ["Ge", 0.2504, 0.9964, 0.3272], ["Si", 0.0041, 0.7525, 0.3255], ["Ge", 0.2479, 0.4974, 0.3258], ["Si", 0.4942, 0.2464, 0.324], ["Ge", 0.7495, 0.0004, 0.3232], ["Si", 0.4953, 0.7513, 0.3253], ["Ge", 0.751, 0.4985, 0.3242], ["Si", 0.1236, 0.1264, 0.2834], ["Si", 0.3764, 0.3736, 0.2834], ["Si", 0.1236, 0.6264, 0.2834], ["Si", 0.3764, 0.8736, 0.2834], ["Si", 0.6236, 0.1264, 0.2834], ["Si", 0.8764, 0.3736, 0.2834], ["Si", 0.6236, 0.6264, 0.2834], ["Si", 0.8764, 0.8736, 0.2834], ["Si", 0.9986, 0.0014, 0.2438], ["Si", 0.2514, 0.2486, 0.2438], ["Si", 0.9986, 0.5014, 0.2438], ["Si", 0.2514, 0.7486, 0.2438], ["Si", 0.4986, 0.0014, 0.2438], ["Si", 0.7514, 0.2486, 0.2438], ["Si", 0.4986, 0.5014, 0.2438], ["Si", 0.7514, 0.7486, 0.2438], ["Ge", 0.1236, 0.3736, 0.2033], ["Si", 0.3764, 0.1264, 0.2033], ["Ge", 0.1236, 0.8736, 0.2033], ["Si", 0.3764, 0.6264, 0.2033], ["Ge", 0.6236, 0.3736, 0.2033], ["Si", 0.8764, 0.1264, 0.2033], ["Ge", 0.6236, 0.8736, 0.2033], ["Si", 0.8764, 0.6264, 0.2033], ["Si", 0.9986, 0.2486, 0.162], ["Ge", 0.2514, 0.0014, 0.162], ["Si", 0.9986, 0.7486, 0.162], ["Ge", 0.2514, 0.5014, 0.162], ["Si", 0.4986, 0.2486, 0.162], ["Ge", 0.7514, 0.0014, 0.162], ["Si", 0.4986, 0.7486, 0.162], ["Ge", 0.7514, 0.5014, 0.162], ["Si", 0.1236, 0.1264, 0.1215], ["Si", 0.3764, 0.3736, 0.1215], ["Si", 0.1236, 0.6264, 0.1215], ["Si", 0.3764, 0.8736, 0.1215], ["Si", 0.6236, 0.1264, 0.1215], ["Si", 0.8764, 0.3736, 0.1215], ["Si", 0.6236, 0.6264, 0.1215], ["Si", 0.8764, 0.8736, 0.1215], ["Si", 0.004, 0.002, 0.0789], ["Si", 0.2519, 0.2471, 0.0786], ["Si", 0.0065, 0.4959, 0.0827], ["Si", 0.2556, 0.7499, 0.0799], ["Si", 0.502, 0.9981, 0.0809], ["Si", 0.7547, 0.2439, 0.0837], ["Si", 0.4972, 0.498, 0.0833], ["Si", 0.7569, 0.749, 0.0838], ["Ge", 0.116, 0.3677, 0.0371], ["Si", 0.3913, 0.1305, 0.0385], ["Ge", 0.1346, 0.8771, 0.0365], ["Si", 0.386, 0.6221, 0.0407], ["Ge", 0.6218, 0.3657, 0.0467], ["Si", 0.8792, 0.1343, 0.0398], ["Ge", 0.6304, 0.8647, 0.0424], ["Si", 0.8951, 0.6368, 0.046], ["Si", 0.9467, 0.2935, 0.9954], ["Ge", 0.2709, 0.0086, 0.994], ["Si", 0.027, 0.7294, 0.9984], ["Ge", 0.2359, 0.5166, 0.0001], ["Si", 0.5394, 0.2341, 0.9981], ["Ge", 0.7403, 0.0111, 0.0017], ["Si", 0.5505, 0.7029, 0.0034], ["Ge", 0.7561, 0.5049, 0.016], ["O", 0.136, 0.1824, 0.7499], ["O", 0.6325, 0.1297, 0.4216], ["O", 0.9619, 0.4727, 0.4482], ["Al", 0.3054, 0.43, 0.6578], ["O", 0.8458, 0.0654, 0.6604], ["O", 0.3395, 0.9532, 0.9483], ["O", 0.0489, 0.3635, 0.8144], ["O", 0.942, 0.8871, 0.6009], ["Zn", 0.144, 0.2423, 0.8422], ["Al", 0.6549, 0.1015, 0.5709], ["O", 0.8624, 0.868, 0.4085], ["Zn", 0.1983, 0.5872, 0.5183], ["O", 0.2766, 0.9576, 0.8614], ["O", 0.3156, 0.3805, 0.7076], ["O", 0.4318, 0.161, 0.7315], ["O", 0.4105, 0.8175, 0.6123], ["O", 0.0651, 0.4494, 0.7236], ["Al", 0.6961, 0.8027, 0.6918], ["O", 0.3951, 0.9473, 0.5243], ["Zn", 0.2756, 0.0416, 0.5487], ["Al", 0.5853, 0.7734, 0.7744], ["Al", 0.3287, 0.6834, 0.604], ["Zn", 0.4229, 0.2529, 0.5411], ["O", 0.5329, 0.2031, 0.5804], ["O", 0.1165, 0.2145, 0.6711], ["Al", 0.9392, 0.5509, 0.5481], ["O", 0.1992, 0.5468, 0.7812], ["Zn", 0.907, 0.3151, 0.7902], ["O", 0.6363, 0.7782, 0.8239], ["O", 0.9768, 0.242, 0.9524], ["Zn", 0.4143, 0.1811, 0.7879], ["O", 0.5946, 0.7895, 0.5074], ["Al", 0.5246, 0.2792, 0.6259], ["O", 0.2574, 0.2341, 0.5542], ["O", 0.2799, 0.4647, 0.9525], ["Zn", 0.0213, 0.8306, 0.5177], ["O", 0.4986, 0.7675, 0.966], ["O", 0.9831, 0.9891, 0.7486], ["O", 0.1128, 0.9779, 0.5259], ["Al", 0.5141, 0.2714, 0.9071], ["Al", 0.2316, 0.7425, 0.8649], ["O", 0.5251, 0.3423, 0.7843], ["O", 0.7712, 0.4339, 0.781], ["O", 0.8317, 0.8011, 0.6607], ["O", 0.3873, 0.3532, 0.8908], ["O", 0.7168, 0.7589, 0.5823], ["Zn", 0.833, 0.0186, 0.4938], ["Zn", 0.0579, 0.0054, 0.5824], ["Zn", 0.4793, 0.331, 0.7239], ["O", 0.5513, 0.8582, 0.8906], ["O", 0.2869, 0.2832, 0.8099], ["Zn", 0.3231, 0.0658, 0.9021], ["O", 0.3678, 0.298, 0.6341], ["Al", 0.0727, 0.1314, 0.935], ["O", 0.6207, 0.2058, 0.6611], ["Zn", 0.4838, 0.996, 0.7194], ["O", 0.7192, 0.0202, 0.8534], ["O", 0.1877, 0.1283, 0.9708], ["O", 0.1219, 0.6179, 0.4202], ["Zn", 0.7275, 0.3577, 0.6767], ["O", 0.7824, 0.9644, 0.9548], ["O", 0.1941, 0.5854, 0.8679], ["Zn", 0.2044, 0.2097, 0.616], ["O", 0.0078, 0.001, 0.9148], ["O", 0.3801, 0.5574, 0.6355], ["O", 0.2352, 0.9654, 0.7811], ["Zn", 0.4932, 0.7141, 0.8556], ["O", 0.5109, 0.3038, 0.9575], ["O", 0.472, 0.0526, 0.8221], ["Al", 0.6911, 0.863, 0.8647], ["O", 0.2083, 0.1688, 0.4464], ["O", 0.5046, 0.9586, 0.4503], ["O", 0.6191, 0.645, 0.406], ["O", 0.1796, 0.7087, 0.6217], ["Al", 0.9121, 0.2414, 0.5479], ["O", 0.4895, 0.1127, 0.9032], ["Al", 0.1002, 0.0506, 0.7782], ["Al", 0.8525, 0.7518, 0.6088], ["O", 0.4915, 0.5268, 0.4526], ["Zn", 0.1512, 0.783, 0.6707], ["Zn", 0.3351, 0.5377, 0.8988], ["O", 0.5056, 0.3036, 0.4961], ["O", 0.6101, 0.2574, 0.8633], ["O", 0.632, 0.1252, 0.9882], ["Zn", 0.4176, 0.3847, 0.8331], ["Zn", 0.6567, 0.2217, 0.4833], ["Zn", 0.1019, 0.9765, 0.8654], ["Zn", 0.5477, 0.5551, 0.6584], ["O", 0.6324, 0.9532, 0.6909], ["O", 0.6161, 0.4162, 0.622], ["O", 0.8037, 0.6113, 0.5236], ["Al", 0.9332, 0.7694, 0.8481], ["O", 0.8722, 0.4, 0.553], ["Zn", 0.1014, 0.0999, 0.4824], ["O", 0.0169, 0.1824, 0.5856], ["Zn", 0.5984, 0.6714, 0.4648], ["Zn", 0.0814, 0.5312, 0.8313], ["O", 0.602, 0.4441, 0.7034], ["O", 0.033, 0.6578, 0.5135], ["Zn", 0.9008, 0.8347, 0.7576], ["Al", 0.4348, 0.8378, 0.927], ["O", 0.8318, 0.8171, 0.8874], ["Al", 0.5351, 0.9412, 0.5001], ["Al", 0.8971, 0.8907, 0.9303], ["Al", 0.1098, 0.6001, 0.7409], ["O", 0.7638, 0.304, 0.442], ["Zn", 0.1808, 0.3627, 0.7665], ["O", 0.7798, 0.2004, 0.5822], ["O", 0.8045, 0.179, 0.7988], ["Al", 0.6829, 0.0593, 0.6565], ["O", 0.2031, 0.711, 0.7179], ["Zn", 0.3217, 0.9403, 0.6392], ["O", 0.9619, 0.7829, 0.9606], ["O", 0.6062, 0.7141, 0.6618], ["O", 0.9696, 0.6739, 0.7502], ["Zn", 0.0483, 0.0791, 0.7031], ["Zn", 0.3312, 0.7918, 0.5118], ["O", 0.2756, 0.7475, 0.4605], ["Al", 0.7389, 0.7574, 0.5306], ["Zn", 0.0938, 0.561, 0.6099], ["O", 0.9295, 0.6177, 0.5965], ["O", 0.8265, 0.189, 0.5055], ["O", 0.0983, 0.4732, 0.5558], ["O", 0.0422, 0.2647, 0.5093], ["O", 0.2262, 0.0347, 0.6036], ["O", 0.6356, 0.0501, 0.5211], ["O", 0.9264, 0.6202, 0.8325], ["O", 0.9652, 0.0305, 0.4526], ["Zn", 0.2892, 0.8524, 0.7381], ["Al", 0.856, 0.0442, 0.8211], ["Al", 0.0496, 0.3657, 0.6799], ["O", 0.3222, 0.9682, 0.6936], ["Al", 0.4036, 0.4014, 0.4704], ["O", 0.0264, 0.0844, 0.8253], ["O", 0.3148, 0.6691, 0.5515], ["Al", 0.3585, 0.9313, 0.8142], ["O", 0.8795, 0.8841, 0.8142], ["Zn", 0.5826, 0.8222, 0.6138], ["Zn", 0.737, 0.3918, 0.5853], ["O", 0.128, 0.6304, 0.9856], ["O", 0.1479, 0.4382, 0.6453], ["O", 0.8493, 0.8677, 0.5179], ["O", 0.8953, 0.343, 0.664], ["O", 0.1732, 0.1914, 0.8969], ["O", 0.0826, 0.8034, 0.8609], ["O", 0.8502, 0.4029, 0.9872], ["Zn", 0.9191, 0.3115, 0.468], ["Zn", 0.675, 0.2968, 0.8113], ["O", 0.5136, 0.6319, 0.7669], ["O", 0.444, 0.5502, 0.8469], ["O", 0.3601, 0.3457, 0.4251], ["O", 0.7181, 0.7806, 0.7427], ["O", 0.0666, 0.933, 0.6711], ["Al", 0.9243, 0.9298, 0.6508], ["Al", 0.5756, 0.0952, 0.8595], ["Zn", 0.9038, 0.2033, 0.6289], ["Zn", 0.6144, 0.4956, 0.7608], ["Zn", 0.3592, 0.6071, 0.7957], ["Al", 0.1667, 0.3465, 0.53], ["O", 0.3439, 0.7296, 0.903], ["O", 0.2735, 0.4295, 0.5006], ["O", 0.6517, 0.603, 0.9896], ["O", 0.6454, 0.9967, 0.61], ["Zn", 0.2696, 0.1882, 0.7085], ["O", 0.3376, 0.7693, 0.8237], ["Zn", 0.8959, 0.6191, 0.4727], ["O", 0.7696, 0.7156, 0.4517], ["Zn", 0.2577, 0.3129, 0.9292], ["Zn", 0.8659, 0.577, 0.7819], ["O", 0.4623, 0.8799, 0.7651]]}, "structure_after_r2scan": {"lattice_angstrom": [[10.99, 0.0, 0.0], [0.0, 10.99, 0.0], [0.0, 0.0, 33.929]], "sites_fractional": [["Si", 0.9581, 0.9808, 0.4042], ["Si", 0.2671, 0.2452, 0.4084], ["Si", 0.0201, 0.5154, 0.4031], ["Si", 0.2285, 0.7192, 0.4147], ["Si", 0.531, 0.0201, 0.4051], ["Si", 0.723, 0.2353, 0.3995], ["Si", 0.519, 0.5359, 0.4004], ["Si", 0.7618, 0.7534, 0.4016], ["Ge", 0.1248, 0.3601, 0.3683], ["Si", 0.3809, 0.121, 0.3665], ["Ge", 0.1255, 0.8749, 0.3732], ["Si", 0.3651, 0.6319, 0.3664], ["Ge", 0.6129, 0.3774, 0.3633], ["Si", 0.8719, 0.1294, 0.3631], ["Ge", 0.6254, 0.8741, 0.3643], ["Si", 0.8817, 0.6239, 0.3633], ["Si", 0.999, 0.2497, 0.3237], ["Ge", 0.2505, 0.997, 0.3264], ["Si", 0.005, 0.7529, 0.3251], ["Ge", 0.2473, 0.4972, 0.3253], ["Si", 0.4942, 0.2468, 0.3232], ["Ge", 0.7492, 0.0009, 0.3223], ["Si", 0.4946, 0.7505, 0.3244], ["Ge", 0.752, 0.4996, 0.3236], ["Si", 0.1236, 0.1264, 0.2834], ["Si", 0.3764, 0.3736, 0.2834], ["Si", 0.1236, 0.6264, 0.2834], ["Si", 0.3764, 0.8736, 0.2834], ["Si", 0.6236, 0.1264, 0.2834], ["Si", 0.8764, 0.3736, 0.2834], ["Si", 0.6236, 0.6264, 0.2834], ["Si", 0.8764, 0.8736, 0.2834], ["Si", 0.9986, 0.0014, 0.2438], ["Si", 0.2514, 0.2486, 0.2438], ["Si", 0.9986, 0.5014, 0.2438], ["Si", 0.2514, 0.7486, 0.2438], ["Si", 0.4986, 0.0014, 0.2438], ["Si", 0.7514, 0.2486, 0.2438], ["Si", 0.4986, 0.5014, 0.2438], ["Si", 0.7514, 0.7486, 0.2438], ["Ge", 0.1236, 0.3736, 0.2033], ["Si", 0.3764, 0.1264, 0.2033], ["Ge", 0.1236, 0.8736, 0.2033], ["Si", 0.3764, 0.6264, 0.2033], ["Ge", 0.6236, 0.3736, 0.2033], ["Si", 0.8764, 0.1264, 0.2033], ["Ge", 0.6236, 0.8736, 0.2033], ["Si", 0.8764, 0.6264, 0.2033], ["Si", 0.9986, 0.2486, 0.162], ["Ge", 0.2514, 0.0014, 0.162], ["Si", 0.9986, 0.7486, 0.162], ["Ge", 0.2514, 0.5014, 0.162], ["Si", 0.4986, 0.2486, 0.162], ["Ge", 0.7514, 0.0014, 0.162], ["Si", 0.4986, 0.7486, 0.162], ["Ge", 0.7514, 0.5014, 0.162], ["Si", 0.1236, 0.1264, 0.1215], ["Si", 0.3764, 0.3736, 0.1215], ["Si", 0.1236, 0.6264, 0.1215], ["Si", 0.3764, 0.8736, 0.1215], ["Si", 0.6236, 0.1264, 0.1215], ["Si", 0.8764, 0.3736, 0.1215], ["Si", 0.6236, 0.6264, 0.1215], ["Si", 0.8764, 0.8736, 0.1215], ["Si", 0.0021, 0.0022, 0.0795], ["Si", 0.25, 0.2485, 0.0789], ["Si", 0.0044, 0.4996, 0.083], ["Si", 0.255, 0.7498, 0.0793], ["Si", 0.4992, 0.9983, 0.0795], ["Si", 0.7507, 0.2448, 0.0842], ["Si", 0.4952, 0.4983, 0.0831], ["Si", 0.7521, 0.753, 0.0824], ["Ge", 0.114, 0.3701, 0.0382], ["Si", 0.3856, 0.134, 0.0371], ["Ge", 0.1274, 0.875, 0.0361], ["Si", 0.3825, 0.6195, 0.0394], ["Ge", 0.6178, 0.3646, 0.0459], ["Si", 0.8719, 0.1298, 0.0414], ["Ge", 0.6209, 0.862, 0.0383], ["Si", 0.8924, 0.6385, 0.0458], ["Si", 0.9457, 0.2876, 0.0006], ["Ge", 0.2703, 0.0001, 0.9944], ["Si", 0.0192, 0.7299, 0.997], ["Ge", 0.2284, 0.5181, 0.9992], ["Si", 0.5338, 0.2368, 0.9964], ["Ge", 0.7327, 0.0137, 0.001], ["Si", 0.5477, 0.6893, 0.0], ["Ge", 0.7599, 0.4993, 0.0177], ["O", 0.1109, 0.1846, 0.7462], ["O", 0.6323, 0.1277, 0.4197], ["O", 0.9579, 0.4744, 0.446], ["Al", 0.2934, 0.436, 0.6531], ["O", 0.8329, 0.0697, 0.6579], ["O", 0.3619, 0.9302, 0.9555], ["O", 0.0245, 0.3681, 0.81], ["O", 0.9336, 0.8934, 0.5985], ["Zn", 0.1198, 0.2445, 0.8383], ["Al", 0.6471, 0.1065, 0.5674], ["O", 0.8608, 0.8722, 0.4082], ["Zn", 0.1943, 0.5979, 0.5067], ["O", 0.2547, 0.9794, 0.8629], ["O", 0.3056, 0.3877, 0.7029], ["O", 0.4027, 0.1569, 0.7259], ["O", 0.4094, 0.8196, 0.6038], ["O", 0.0522, 0.4544, 0.7196], ["Al", 0.683, 0.8054, 0.688], ["O", 0.389, 0.9537, 0.5207], ["Zn", 0.2683, 0.0489, 0.544], ["Al", 0.5691, 0.7757, 0.7705], ["Al", 0.3227, 0.6871, 0.5994], ["Zn", 0.4156, 0.2609, 0.5376], ["O", 0.5235, 0.2059, 0.5771], ["O", 0.1029, 0.2237, 0.6673], ["Al", 0.9361, 0.555, 0.5448], ["O", 0.1779, 0.5532, 0.7794], ["Zn", 0.8812, 0.314, 0.7887], ["O", 0.6192, 0.7809, 0.8203], ["O", 0.9833, 0.2292, 0.9593], ["Zn", 0.3894, 0.1798, 0.7831], ["O", 0.5877, 0.7942, 0.5047], ["Al", 0.5125, 0.2832, 0.622], ["O", 0.25, 0.2404, 0.5503], ["O", 0.2666, 0.4671, 0.9504], ["Zn", 0.0167, 0.835, 0.5131], ["O", 0.4966, 0.7131, 0.9571], ["O", 0.9645, 0.9882, 0.745], ["O", 0.1054, 0.9831, 0.5231], ["Al", 0.4905, 0.273, 0.9055], ["Al", 0.2104, 0.735, 0.8633], ["O", 0.5012, 0.3401, 0.7797], ["O", 0.7475, 0.4351, 0.7787], ["O", 0.8203, 0.8058, 0.6574], ["O", 0.3666, 0.3579, 0.8878], ["O", 0.7124, 0.7615, 0.5783], ["Zn", 0.8351, 0.0214, 0.4898], ["Zn", 0.0522, 0.0068, 0.5796], ["Zn", 0.4655, 0.3254, 0.7194], ["O", 0.5355, 0.8503, 0.8884], ["O", 0.2633, 0.2856, 0.8055], ["Zn", 0.3143, 0.046, 0.9112], ["O", 0.3553, 0.3038, 0.6295], ["Al", 0.0608, 0.1288, 0.9314], ["O", 0.6055, 0.2084, 0.6579], ["Zn", 0.4618, 0.9915, 0.7135], ["O", 0.696, 0.0214, 0.8504], ["O", 0.1996, 0.0929, 0.9553], ["O", 0.1222, 0.6141, 0.4187], ["Zn", 0.7131, 0.3611, 0.6718], ["O", 0.7698, 0.9636, 0.9537], ["O", 0.1756, 0.5791, 0.8663], ["Zn", 0.1926, 0.2149, 0.6113], ["O", 0.9865, 0.0032, 0.9109], ["O", 0.3714, 0.5607, 0.6311], ["O", 0.217, 0.9724, 0.78], ["Zn", 0.477, 0.7157, 0.8514], ["O", 0.5035, 0.3054, 0.9554], ["O", 0.4499, 0.0546, 0.8189], ["Al", 0.674, 0.8632, 0.8621], ["O", 0.2178, 0.177, 0.4473], ["O", 0.4987, 0.9583, 0.4471], ["O", 0.6209, 0.6443, 0.4035], ["O", 0.179, 0.7215, 0.62], ["Al", 0.9085, 0.2465, 0.545], ["O", 0.4699, 0.1139, 0.901], ["Al", 0.0785, 0.0517, 0.775], ["Al", 0.8466, 0.7571, 0.6052], ["O", 0.4915, 0.5301, 0.4503], ["Zn", 0.1611, 0.8055, 0.6696], ["Zn", 0.3235, 0.5434, 0.8988], ["O", 0.503, 0.3087, 0.4935], ["O", 0.584, 0.26, 0.8599], ["O", 0.6267, 0.1285, 0.9862], ["Zn", 0.3923, 0.3864, 0.8304], ["Zn", 0.6524, 0.2221, 0.4813], ["Zn", 0.0812, 0.9797, 0.863], ["Zn", 0.537, 0.5574, 0.6547], ["O", 0.6174, 0.9554, 0.6868], ["O", 0.6076, 0.4183, 0.6181], ["O", 0.7992, 0.6144, 0.5206], ["Al", 0.915, 0.7726, 0.8457], ["O", 0.8664, 0.4044, 0.5501], ["Zn", 0.1002, 0.1084, 0.4793], ["O", 0.0092, 0.185, 0.5833], ["Zn", 0.5928, 0.6764, 0.4615], ["Zn", 0.0591, 0.5332, 0.8297], ["O", 0.5866, 0.4432, 0.6997], ["O", 0.0269, 0.6631, 0.5089], ["Zn", 0.8826, 0.8353, 0.7549], ["Al", 0.4304, 0.8158, 0.9273], ["O", 0.8153, 0.8192, 0.8851], ["Al", 0.5296, 0.9464, 0.4968], ["Al", 0.8826, 0.8899, 0.929], ["Al", 0.0896, 0.6051, 0.7384], ["O", 0.7591, 0.305, 0.4405], ["Zn", 0.1537, 0.3701, 0.765], ["O", 0.7713, 0.2066, 0.579], ["O", 0.7793, 0.1789, 0.7955], ["Al", 0.6702, 0.0627, 0.6532], ["O", 0.182, 0.7181, 0.7175], ["Zn", 0.3197, 0.9402, 0.6314], ["O", 0.9562, 0.785, 0.9585], ["O", 0.5959, 0.7158, 0.6575], ["O", 0.9463, 0.6724, 0.7479], ["Zn", 0.0307, 0.0862, 0.7002], ["Zn", 0.3339, 0.7945, 0.5116], ["O", 0.2686, 0.7336, 0.4617], ["Al", 0.7344, 0.761, 0.5265], ["Zn", 0.0926, 0.5754, 0.6055], ["O", 0.9268, 0.6256, 0.5928], ["O", 0.824, 0.1887, 0.5036], ["O", 0.0925, 0.4805, 0.552], ["O", 0.0377, 0.2712, 0.5069], ["O", 0.2217, 0.0412, 0.5994], ["O", 0.6273, 0.0571, 0.5176], ["O", 0.9057, 0.6232, 0.8303], ["O", 0.9677, 0.0345, 0.45], ["Zn", 0.2805, 0.846, 0.7397], ["Al", 0.8332, 0.0459, 0.8187], ["Al", 0.035, 0.3748, 0.6751], ["O", 0.3122, 0.9297, 0.6866], ["Al", 0.4021, 0.4054, 0.4671], ["O", 0.0031, 0.0865, 0.8216], ["O", 0.3032, 0.6671, 0.5477], ["Al", 0.3287, 0.9424, 0.8172], ["O", 0.8598, 0.8863, 0.8117], ["Zn", 0.5788, 0.8244, 0.6089], ["Zn", 0.7286, 0.3952, 0.581], ["O", 0.1216, 0.6323, 0.9839], ["O", 0.1359, 0.4464, 0.6411], ["O", 0.8449, 0.8729, 0.5155], ["O", 0.881, 0.3482, 0.6599], ["O", 0.1259, 0.2189, 0.8931], ["O", 0.0669, 0.8045, 0.8569], ["O", 0.8519, 0.3965, 0.9885], ["Zn", 0.9138, 0.3149, 0.4661], ["Zn", 0.65, 0.2996, 0.8087], ["O", 0.4943, 0.6345, 0.7637], ["O", 0.4228, 0.554, 0.8424], ["O", 0.3622, 0.3512, 0.4214], ["O", 0.7022, 0.7823, 0.7391], ["O", 0.0564, 0.9458, 0.6674], ["Al", 0.9138, 0.9344, 0.6484], ["Al", 0.5523, 0.0981, 0.8569], ["Zn", 0.892, 0.2058, 0.6256], ["Zn", 0.5906, 0.4953, 0.7573], ["Zn", 0.3391, 0.6129, 0.7924], ["Al", 0.1623, 0.3564, 0.5263], ["O", 0.3214, 0.7311, 0.901], ["O", 0.2705, 0.435, 0.4965], ["O", 0.6588, 0.5962, 0.9904], ["O", 0.6374, 0.0012, 0.6063], ["Zn", 0.2447, 0.2122, 0.7061], ["O", 0.3152, 0.7785, 0.8228], ["Zn", 0.8883, 0.6191, 0.4694], ["O", 0.7647, 0.7219, 0.4503], ["Zn", 0.2167, 0.3365, 0.9201], ["Zn", 0.8417, 0.5789, 0.7804], ["O", 0.4485, 0.8799, 0.7596]]}, "definitions": "The barrier for holes is the channel's valence edge less the insulator's, and that for electrons is the insulator's conduction edge less the channel's. By our own rule, the glass's valence edge passes over one filled level for every 20 anions, which in oxides usually puts it 0.2 to 0.7 eV under the highest, and with nitrogen can put it further. Its conduction edge passes over up to as many empty levels that are spread over fewer than ten atoms.", "run_times": ["r²SCAN and HSE06 on the channel's crystal in our DFT code (8 atoms): 120 s on 16 vCPUs (Intel Xeon).", "melt, quench and vibrations of the glass with PET-MAD, 6 runs (132 atoms): 1,769 to 4,527 s each on 4 vCPUs (AMD EPYC, Intel Xeon).", "r²SCAN relaxation of the glass in our DFT code, 6 runs (132 atoms): 262 to 813 s each on 16 vCPUs (Intel Xeon).", "levels of the glass in our DFT code, once with HSE06 and twice with dielectric-dependent PBE0, 6 runs (132 atoms): 365 to 1,210 s each on 16 vCPUs (AMD EPYC, Intel Xeon).", "melt and quench of the insulator on the channel with PET-MAD, 10 runs (258 atoms): 641 to 1,588 s each on 16 vCPUs (AMD EPYC, Intel Xeon).", "r²SCAN relaxation of the stack in our DFT code, 10 runs (258 atoms): 166 to 544 s each on 16 vCPUs (AMD EPYC, Intel Xeon)."]}